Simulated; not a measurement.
{"material": "amorphous SiO₂/largely crystalline HfO₂ with an oxide layer of 75% Sn and 25% Nb", "family": "dipole layers between amorphous silica and largely crystalline hafnia", "design": {"dopant": "Sn", "codopant": "Nb", "share": 25}, "added_cations_1e14_per_cm2": {"Nb": 1.81, "Sn": 5.44}, "method": "Learned potentials made this structure. NEP89 quenched the two films, and PET-MAD relaxed them, and then, with every mass set to 25 u, melted the middle of the stack at 5000 K, held it at 3200 K for 4.5 ps, cooled it to 1400 K in 9 ps and then to 100 K, and relaxed it. r²SCAN at 500 eV (PAW, Γ point, dipole correction) then relaxed it for up to 12 steps, towards 0.12 eV/Å. Atoms tagged 0 stayed where the potentials put them, and those tagged 2 moved as one body. The undoped stacks' and crystalline oxides' values were calculated beforehand in the DFT code, with the same PAW files. A threshold shift is the vacuum step of a blank, which is the same stack with a layer of HfO₂, less this stack's.", "check_against_measurements": "This method missed its check: for six elements, differences between mean shifts were 0.32 V off, where 0.25 was allowed and predicting no change gives 0.44. That supports a large change's direction, and not its size. The other quantities are unchecked. No measured shift was compared for Nb. No measured shift was compared for Sn.", "limits": "There is no silicon channel, gate metal or fixed charge, and the layer was put at the interface by hand. The potentials have no explicit long-range electrostatics. PET-MAD's energies favour large dipoles more than r²SCAN's do, so it probably exaggerates differences between layers. The slab's free faces can set its gap. The melt's height is fixed by an assumed volume for each oxide, which the added thickness mostly repeats.", "note": "This is one small glass. Its step scatters from glass to glass by 0.6 to 1.2 V, depending on the layer, so only the mean of many is a prediction. A state's shares are as the DFT code divides it among the atoms, and another division would give other shares.", "zero_of_the_shifts": "The blank only adds HfO₂ to HfO₂, which should shift nothing, yet its vacuum step lies 0.26 ± 0.05 V from that of the stack with no layer, for an unknown cause. So the zero of these shifts is unsure by about that much, and those from the blank were mostly more negative than the measured ones. This layer's mean shift is negative from the blank and positive from the stack with no layer, so the calculation doesn't show which way it moves a threshold.", "threshold_shift_of_all_cells_V": {"mean": -0.129, "standard_error": 0.076, "cells": 112, "mean_from_the_stack_with_no_layer": 0.129}, "r2SCAN": {"vacuum_step_hafnia_less_silica_eV": -1.996, "slab_gap_eV": 3.137, "highest_filled_state_shares": {"O": 0.96, "Si": 0.0, "Hf": 0.03, "Sn": 0.0, "Nb": 0.01}, "lowest_empty_state_shares": {"O": 0.55, "Si": 0.01, "Hf": 0.06, "Sn": 0.36, "Nb": 0.03}, "threshold_shift_V": -0.007, "largest_force_left_eV_per_angstrom": 0.09, "dopants": {"Nb": {"effective_coordination_number": 4.46, "oxygen_bond_angstrom": 1.911, "share_of_its_oxygens_on_Si": 0.3, "share_of_its_oxygens_on_Hf": 0.5}, "Sn": {"effective_coordination_number": 5.47, "oxygen_bond_angstrom": 2.047, "share_of_its_oxygens_on_Si": 0.3, "share_of_its_oxygens_on_Hf": 0.59}}, "Si_O_Si_bridges": 40, "oxygens_on_one_Si": 16, "O_O_bonds": 0}, "structure_from_the_learned_potentials": {"cell_angstrom": [10.5, 10.5, 30.0], "elements": "O O Si O Si Si Si O O O O Si O O O O O O O Si O Si O Si O Si Si O O Si O Si O O O O O Si O O Si O Si Si O O Si O O O O Si Si O O O Si O Si O O O O O O O O Si O Si Si O Hf O O Hf O Hf O O Hf O Hf O O O O O Hf Hf O O Hf O O O O Hf O O Hf O O O O O O O Hf Hf O O O O Hf O Hf O Hf Hf O O Hf Hf Hf O O Hf O O Hf O Hf O O O O Hf O Hf O O O O O O Sn Sn O Nb Nb O O Sn O Sn O Sn O Sn O O O O O O O O O", "tags": "0111000110110110100101010110110110111100010001011111101100011000100111012211111112222121122112112121121111221221212222211222112122222111221121211111111111111111111111111", "positions_angstrom": [[1.367, 3.552, 9.147], [2.688, 5.62, 10.415], [6.881, 4.841, 9.76], [6.515, 5.956, 10.935], [2.68, 0.043, 7.352], [1.785, 3.06, 7.651], [7.221, 2.867, 6.036], [8.762, 1.127, 16.756], [10.024, 9.719, 11.835], [1.906, 1.447, 7.584], [5.684, 9.914, 11.186], [5.841, 5.545, 16.445], [5.672, 4.278, 8.739], [7.216, 6.36, 16.342], [9.529, 8.276, 13.915], [3.459, 10.0, 8.698], [7.766, 8.363, 11.237], [0.466, 3.497, 6.726], [2.461, 7.602, 8.678], [3.506, 2.549, 12.424], [6.526, 1.433, 5.635], [2.323, 10.457, 12.976], [8.234, 2.994, 7.388], [7.255, 9.855, 10.714], [9.153, 5.465, 6.658], [10.081, 9.686, 13.465], [7.872, 2.42, 11.665], [6.089, 9.77, 6.869], [7.872, 0.842, 11.137], [5.168, 0.027, 12.586], [8.081, 5.749, 8.976], [0.784, 9.189, 11.007], [3.042, 3.155, 11.027], [5.876, 3.805, 6.249], [9.748, 4.839, 13.98], [7.28, 2.382, 13.198], [9.328, 0.46, 14.053], [1.9, 4.21, 10.545], [10.291, 7.312, 7.971], [7.688, 7.738, 7.446], [4.943, 3.433, 7.559], [6.249, 1.267, 16.25], [8.811, 6.591, 7.779], [9.366, 3.856, 6.506], [3.839, 0.305, 6.204], [1.179, 7.649, 11.375], [5.399, 0.698, 6.601], [3.735, 8.041, 10.783], [3.072, 6.667, 12.856], [8.969, 5.885, 11.737], [1.83, 4.899, 15.002], [2.647, 6.962, 11.309], [9.804, 4.625, 12.369], [5.242, 8.067, 8.659], [0.816, 4.556, 11.71], [7.169, 6.932, 13.427], [3.756, 8.474, 9.23], [8.5, 3.417, 5.116], [6.584, 8.789, 8.036], [7.206, 3.436, 10.56], [1.807, 9.583, 17.278], [1.533, 9.385, 7.055], [3.312, 3.668, 7.349], [7.314, 9.8, 9.085], [6.341, 10.335, 13.66], [0.505, 9.265, 9.448], [5.182, 1.82, 7.791], [2.653, 0.44, 16.927], [9.317, 3.135, 11.898], [7.604, 6.825, 11.861], [1.046, 8.33, 8.234], [2.018, 10.171, 11.4], [8.398, 9.602, 23.349], [4.9, 0.538, 24.877], [1.014, 5.54, 17.533], [1.126, 10.435, 19.286], [1.177, 9.346, 21.163], [7.546, 1.036, 14.602], [7.067, 6.336, 19.767], [5.026, 4.09, 21.244], [10.144, 2.41, 20.851], [10.145, 5.47, 23.068], [1.393, 4.351, 23.353], [3.148, 0.214, 23.065], [3.146, 5.462, 23.059], [4.96, 5.948, 17.732], [10.148, 0.22, 23.057], [6.549, 3.838, 19.094], [1.334, 5.36, 19.602], [6.648, 6.938, 24.45], [1.396, 0.536, 24.878], [2.29, 7.205, 18.912], [4.83, 0.225, 19.566], [1.393, 2.978, 24.828], [9.023, 4.123, 17.226], [9.829, 6.249, 19.69], [4.893, 2.98, 24.831], [10.129, 2.311, 17.558], [3.145, 2.936, 22.871], [6.17, 3.948, 16.501], [6.705, 2.532, 20.802], [8.395, 5.79, 24.884], [1.418, 6.755, 21.153], [1.369, 4.002, 21.243], [4.714, 6.972, 20.612], [4.999, 9.359, 21.2], [10.146, 8.193, 22.871], [6.647, 8.191, 22.867], [8.454, 4.89, 19.17], [10.147, 6.94, 24.456], [4.897, 5.789, 24.873], [4.942, 1.485, 21.159], [10.148, 2.944, 22.87], [8.341, 1.529, 21.156], [3.148, 6.935, 24.446], [3.147, 8.188, 22.862], [10.148, 1.686, 24.451], [6.649, 0.219, 23.06], [6.648, 1.684, 24.455], [3.2, 2.874, 20.749], [9.941, 1.061, 19.203], [8.398, 0.537, 24.877], [1.397, 9.602, 23.349], [3.147, 1.685, 24.456], [10.181, 7.933, 20.76], [1.621, 1.435, 17.809], [8.396, 8.232, 24.823], [2.99, 8.053, 20.709], [4.896, 8.23, 24.821], [8.399, 2.978, 24.825], [4.896, 4.347, 23.352], [6.648, 5.466, 23.061], [8.397, 4.354, 23.355], [1.579, 1.525, 20.64], [8.377, 8.813, 21.113], [6.349, 9.286, 18.931], [1.399, 8.23, 24.822], [4.898, 9.601, 23.349], [6.533, 1.328, 18.836], [1.086, 7.644, 17.34], [1.399, 5.789, 24.879], [3.728, 3.065, 16.502], [6.642, 2.94, 22.874], [10.318, 3.645, 19.237], [3.072, 9.766, 19.594], [3.814, 9.886, 13.225], [7.336, 10.43, 17.555], [10.349, 4.987, 15.879], [2.604, 0.884, 15.395], [5.249, 2.511, 17.364], [3.127, 6.19, 14.64], [10.478, 8.743, 18.877], [4.775, 1.588, 12.252], [2.357, 2.832, 15.048], [4.874, 5.855, 15.157], [8.143, 7.567, 15.081], [3.192, 4.591, 19.548], [5.145, 5.318, 19.588], [2.252, 1.619, 13.04], [6.544, 8.086, 20.667], [4.184, 2.3, 19.022], [9.884, 6.964, 16.18], [1.18, 9.744, 13.845], [4.181, 0.41, 17.488], [2.397, 7.446, 15.712], [8.416, 4.064, 21.04], [7.609, 9.32, 15.939], [3.589, 3.617, 13.637], [0.506, 2.961, 15.83]]}, "structure_after_r2SCAN": {"cell_angstrom": [10.5, 10.5, 30.0], "elements": "O O Si O Si Si Si O O O O Si O O O O O O O Si O Si O Si O Si Si O O Si O Si O O O O O Si O O Si O Si Si O O Si O O O O Si Si O O O Si O Si O O O O O O O O Si O Si Si O Hf O O Hf O Hf O O Hf O Hf O O O O O Hf Hf O O Hf O O O O Hf O O Hf O O O O O O O Hf Hf O O O O Hf O Hf O Hf Hf O O Hf Hf Hf O O Hf O O Hf O Hf O O O O Hf O Hf O O O O O O Sn Sn O Nb Nb O O Sn O Sn O Sn O Sn O O O O O O O O O", "tags": "0111000110110110100101010110110110111100010001011111101100011000100111012211111112222121122112112121121111221221212222211222112122222111221121211111111111111111111111111", "positions_angstrom": [[1.367, 3.552, 9.147], [2.646, 5.629, 10.349], [6.891, 4.815, 9.738], [6.494, 5.901, 10.918], [2.68, 0.043, 7.352], [1.785, 3.06, 7.651], [7.221, 2.867, 6.036], [8.656, 0.818, 16.651], [9.962, 9.592, 11.834], [1.906, 1.447, 7.584], [5.682, 9.865, 11.175], [5.924, 5.118, 16.305], [5.672, 4.278, 8.739], [7.332, 5.887, 16.242], [9.597, 8.138, 13.986], [3.459, 10.0, 8.698], [7.74, 8.298, 11.213], [0.466, 3.497, 6.726], [2.461, 7.602, 8.678], [3.543, 2.558, 12.427], [6.526, 1.433, 5.635], [2.287, 10.449, 12.986], [8.234, 2.994, 7.388], [7.252, 9.807, 10.711], [9.153, 5.465, 6.658], [10.02, 9.565, 13.462], [7.877, 2.378, 11.623], [6.089, 9.77, 6.869], [7.865, 0.792, 11.144], [5.141, -0.011, 12.556], [8.081, 5.749, 8.976], [0.768, 9.181, 11.011], [3.048, 3.2, 11.066], [5.876, 3.805, 6.249], [9.648, 4.706, 13.936], [7.275, 2.408, 13.155], [9.186, 0.314, 14.006], [1.89, 4.215, 10.537], [10.291, 7.312, 7.971], [7.688, 7.738, 7.446], [4.943, 3.433, 7.559], [6.176, 0.873, 16.215], [8.811, 6.591, 7.779], [9.366, 3.856, 6.506], [3.839, 0.305, 6.204], [1.23, 7.666, 11.417], [5.399, 0.698, 6.601], [3.744, 8.035, 10.782], [3.143, 6.471, 12.787], [8.966, 5.817, 11.695], [1.768, 4.528, 14.894], [2.67, 6.937, 11.296], [9.785, 4.546, 12.319], [5.242, 8.067, 8.659], [0.813, 4.536, 11.709], [7.185, 6.824, 13.389], [3.756, 8.474, 9.23], [8.5, 3.417, 5.116], [6.584, 8.789, 8.036], [7.233, 3.403, 10.517], [1.817, 9.152, 17.103], [1.533, 9.385, 7.055], [3.312, 3.668, 7.349], [7.314, 9.8, 9.085], [6.293, 10.353, 13.659], [0.505, 9.265, 9.448], [5.182, 1.82, 7.791], [2.65, 0.029, 16.798], [9.346, 3.051, 11.83], [7.597, 6.756, 11.824], [1.046, 8.33, 8.234], [1.933, 10.239, 11.409], [8.334, 9.06, 23.226], [4.836, -0.005, 24.753], [0.997, 5.071, 17.446], [1.092, 9.963, 19.15], [1.122, 8.86, 21.044], [7.498, 1.063, 14.567], [7.017, 5.826, 19.685], [4.988, 3.588, 21.116], [10.065, 1.898, 20.724], [10.081, 4.928, 22.945], [1.329, 3.809, 23.23], [3.084, -0.328, 22.942], [3.082, 4.919, 22.935], [5.031, 5.468, 17.607], [10.084, -0.323, 22.934], [6.448, 3.33, 18.898], [1.281, 4.879, 19.497], [6.583, 6.395, 24.327], [1.331, -0.006, 24.755], [2.316, 6.698, 18.803], [4.778, -0.275, 19.448], [1.329, 2.436, 24.704], [9.002, 3.708, 17.108], [9.758, 5.756, 19.588], [4.828, 2.437, 24.708], [10.116, 1.885, 17.44], [3.081, 2.393, 22.748], [6.19, 3.501, 16.279], [6.643, 2.018, 20.679], [8.33, 5.248, 24.761], [1.354, 6.277, 21.02], [1.301, 3.501, 21.122], [4.662, 6.468, 20.498], [4.929, 8.837, 21.08], [10.082, 7.65, 22.748], [6.582, 7.649, 22.744], [8.401, 4.422, 19.04], [10.083, 6.398, 24.332], [4.833, 5.246, 24.75], [4.884, 0.968, 21.062], [10.084, 2.401, 22.747], [8.279, 1.007, 21.033], [3.083, 6.392, 24.323], [3.083, 7.645, 22.739], [10.084, 1.144, 24.328], [6.584, -0.324, 22.936], [6.584, 1.142, 24.332], [3.142, 2.37, 20.634], [9.895, 0.572, 19.052], [8.334, -0.006, 24.754], [1.332, 9.059, 23.226], [3.083, 1.142, 24.332], [10.132, 7.453, 20.625], [1.585, 0.984, 17.682], [8.332, 7.689, 24.7], [2.946, 7.571, 20.578], [4.832, 7.687, 24.697], [8.335, 2.436, 24.702], [4.832, 3.804, 23.229], [6.584, 4.924, 22.938], [8.333, 3.811, 23.232], [1.518, 1.035, 20.509], [8.312, 8.303, 20.994], [6.303, 8.822, 18.844], [1.335, 7.688, 24.698], [4.834, 9.058, 23.226], [6.495, 0.848, 18.768], [1.171, 7.191, 17.205], [1.335, 5.247, 24.756], [3.709, 2.769, 16.525], [6.578, 2.397, 22.751], [10.25, 3.157, 19.124], [3.019, 9.278, 19.474], [3.774, 9.843, 13.15], [7.298, 10.013, 17.455], [10.336, 4.601, 15.8], [2.689, 0.602, 15.306], [5.261, 2.137, 17.325], [3.22, 5.725, 14.478], [10.513, 8.24, 18.751], [4.76, 1.55, 12.206], [2.381, 2.56, 15.056], [4.977, 5.571, 15.043], [8.233, 7.212, 15.046], [3.139, 4.103, 19.447], [5.078, 4.831, 19.464], [2.274, 1.636, 13.076], [6.483, 7.59, 20.537], [4.151, 1.816, 18.95], [9.957, 6.591, 16.108], [1.11, 9.762, 13.827], [4.15, -0.027, 17.404], [2.488, 6.932, 15.618], [8.332, 3.532, 20.889], [7.573, 8.848, 15.955], [3.698, 3.554, 13.698], [0.475, 2.565, 15.723]]}, "run_times": ["melt and quench of 2 cells with the learned potential PET-MAD, 64 runs (169 atoms): 3,264 to 5,570 s each on 4 vCPUs (AMD EPYC, Intel Xeon).", "r²SCAN relaxation, 126 runs (169 atoms): 157 to 1,310 s each on 16 vCPUs (AMD EPYC, Intel Xeon).", "HSE06 single point, 3 runs (169 atoms): 434 to 859 s each on 16 vCPUs (AMD EPYC, Intel Xeon)."]}